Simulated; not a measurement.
{"formula": "Ca6MnN5", "space_group": "P6_3/mcm", "property": "a calculation that gave no result", "of": {"calculation": "the electrons' response", "settings": {"functional": "hse06"}}, "method": {"name": "the electrons' response in HSE06, for the crystal as relaxed in r²SCAN", "program": "dft"}, "notes": ["The remaining notes are on the crystal's structure and ground state.", "r²SCAN can choose the wrong magnetic order, or give one to a crystal that really has none."], "caution": "The crystal's structure or ground state is in some doubt; see the notes after the results.", "structure": {"cell": {"a": 6.193, "c": 12.26}, "sites": [["Ca", "12k", 0.396, 0, 0.1189], ["Mn", "2a", 0, 0, 0.25], ["N", "4d", "1/3", "2/3", 0], ["N", "6g", 0.7142, 0, 0.25]], "relaxed_in": "r²SCAN", "starting_structure": "a calculated one from the Materials Project"}, "ground_state": {"method": "r²SCAN", "program": "dft", "energy_above_hull_meV_per_atom": 0, "magnetic_order": "antiferromagnetic"}, "notes_on_the_results": {"notes": ["It was stopped before it finished.", "The remaining notes are on the crystal's structure and ground state.", "Without a U, the gap in r²SCAN of a compound with moments on an open d shell can be several times too narrow."]}, "run_times": {"this_calculation": ["HSE06 single point (48 atoms, 12 k-points, spin-polarised): 1.9 min on 16 vCPUs (AMD EPYC).", "HSE06 DFPT permittivity and Born charges with their ground state, unfinished (48 atoms, 12 k-points, spin-polarised): 10 h on 32 vCPUs (AMD EPYC).", "Together these used 321 vCPU-hours."]}}